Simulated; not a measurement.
{"formula": "LaNi2Al5", "space_group": "Immm", "property": "relaxed structure and formation energy", "method": {"name": "r²SCAN", "program": "dft", "known_error": "On alloys and other crystals with few anions or none in our tests, it missed measured formation enthalpies by 0.05 eV per atom and volumes by 1.5% on average."}, "notes": ["A learned potential took the relaxation's first steps, and DFT finished it. No distortion of lower symmetry was looked for, except any that an order of spins or orbitals brings, so the crystal may be unstable against one.", "The hull is built from a list of measured and predicted phases of these elements, in the same method. Most of those were relaxed by a learned potential and then loosely by DFT, which in a few left the potential's cell as it was.", "In our tests the cohesive energies of 22 transition metals missed by 0.4 eV per atom on average, and a compound carries its elements' errors in proportion.", "The states at the Fermi level are averaged over about 0.1 eV.", "A label such as Al1 counts that element's sites, in the structure's order.", "The formation energy is relative to double hcp La, ferromagnetic fcc Ni and fcc Al.", "Our list of phases has no other structure of this formula, so none was compared."], "structure": {"cell": {"a": 4.012, "b": 7.001, "c": 9.684}, "sites": [["La", "2a", 0, 0, 0], ["Ni", "4j", 0.5, 0, 0.2654], ["Al", "2d", 0.5, 0, 0.5], ["Al", "8l", 0, 0.189, 0.3388]], "relaxed_in": "r²SCAN", "before_relaxation": {"source": "a calculated one from the Materials Project", "space_group": "Immm", "cell": {"a": 4.005, "b": 7.014, "c": 9.651}, "sites": [["La", "2a", 0, 0, 0], ["Ni", "4j", 0.5, 0, 0.2643], ["Al", "2d", 0.5, 0, 0.5], ["Al", "8l", 0, 0.1886, 0.3393]]}}, "values": {"formation_energy_eV_per_atom": -0.636, "energy_above_hull_meV_per_atom": 0, "cohesive_energy_eV_per_atom": 4.54, "band_gap_eV": 0.0, "states_at_fermi_level_per_eV_per_atom": 0.31, "unenhanced_sommerfeld_coefficient_mJ_per_K2_per_mol_of_atoms": 0.74, "density_g_per_cm3": 4.78, "volume_Å3_per_atom": 17.0, "magnetic_order": "none", "dimensions_of_bonding": 3, "is_polar": false, "nearest_neighbours_Å": {"Ni–Al": 2.27, "La–Ni": 3.26}, "neighbours": {"La": "4 Ni at 3.26 Å, 14 Al (8 at 3.35, 2 at 3.50 and 4 at 3.54 Å) and 2 La at 4.01 Å", "Ni": "7 Al (1 at 2.27, 2 at 2.40 and 4 at 2.51 Å) and 2 La at 3.26 Å", "Al1": "2 Ni at 2.27 Å (180° apart), 8 Al at 2.87 Å and 2 La at 3.50 Å", "Al2": "3 Ni (1 at 2.40 and 2 at 2.51 Å), 6 Al at 2.65 to 3.12 Å and 3 La (2 at 3.35 and 1 at 3.54 Å)"}, "lowest_mixture_of_other_formulas": [{"formula": "Ni2Al3", "space_group": "P-3m1", "share_of_atoms": 0.625, "formation_energy_eV_per_atom": -0.64, "structure_is_from": "the Materials Project"}, {"formula": "LaAl2", "space_group": "Fd-3m", "share_of_atoms": 0.375, "formation_energy_eV_per_atom": -0.541, "structure_is_from": "the Materials Project"}], "energy_above_that_mixture_meV_per_atom": -33}, "notes_on_the_results": {"notes": ["The relaxed crystal is itself among the listed phases, one from the Materials Project, and the Materials Project or the COD lists a sample in its space group.", "No lower state came from starting with parallel spins."]}, "run_times": {"relaxation_and_ground_state": ["r²SCAN single point, 5 runs (8 atoms): from 5 s (288 k-points, light settings) to 47 s (288 k-points, spin-polarised, light settings) on 4 vCPUs, summing to 1.9 min.", "r²SCAN relaxation (8 atoms, 288 k-points, 7 steps): 2.2 min on 4 vCPUs (AMD EPYC 7R43).", "r²SCAN single point with band energies (8 atoms, 320 k-points, bands at 244 k-points): 21 s on 4 vCPUs (Intel Xeon 6975P-C).", "Together these used 18 vCPU-minutes."]}}